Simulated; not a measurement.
{"formula": "KCuMnBr5", "space_group": "C2/c", "property": "electric field gradients and quadrupole couplings", "method": {"name": "r²SCAN+U+rVV10 (U = 1.7 eV on Mn)", "program": "dft", "known_error": "In our tests on 74 crystals, none a known magnet or with a U, 83 quadrupole couplings lay typically 10% from the measured ones, but small ones can be far off, and in four salts with nearly degenerate d orbitals Fe's Mössbauer splittings were mostly 1.6 to 3 times too large."}, "notes": ["The gradients are for atoms at rest. Vzz is the tensor's principal value of largest size. A coupling is the size of eQVzz/h, for the isotope's tabulated quadrupole moment Q (Stone, IAEA, INDC(NDS)-0833, 2021). A site's number counts its element's sites in the structure's order.", "The gradients are those of the magnetic state, whose order, uneven filling of the orbitals or slight distortion can give a site a gradient or an asymmetry that the structure's symmetry forbids. Where it makes a site's atoms differ, the largest is given. An NQR line leaves out the hyperfine field of that order, which would split it.", "The remaining notes are on the crystal's structure and ground state.", "r²SCAN binds monovalent Cu in halides too weakly against divalent Cu and the metal, by 0.3 to 0.5 eV for each Cu atom in our tests against measurement. So it makes the real CuCl, CuBr and CuI unstable, and halides with less Cu too stable.", "r²SCAN+U+rVV10 can choose the wrong magnetic order, or give one to a crystal that really has none."], "caution": "The crystal's structure or ground state is in some doubt; see the notes after the results.", "structure": {"cell": {"a": 8.409, "b": 12.283, "c": 9.679, "beta": 111.66}, "sites": [["K", "4e", 0, 0.3365, 0.25], ["Cu", "4e", 0, 0.6752, 0.25], ["Mn", "4a", 0, 0, 0], ["Br", "4e", 0, 0.0739, 0.25], ["Br", "8f", 0.09, 0.2069, 0.5961], ["Br", "8f", 0.1712, 0.4457, 0.9414]], "relaxed_in": "r²SCAN+U+rVV10 (U = 1.7 eV on Mn)", "starting_structure": "a calculated one from the Alexandria database"}, "values": {"sites": {"K": {"Vzz_1e21_V_per_m2": 1.57, "asymmetry": 0.09, "isotope": "39K", "quadrupole_coupling_size_MHz": 2.29, "highest_NQR_line_MHz": 1.15}, "Cu": {"Vzz_1e21_V_per_m2": -12.5, "asymmetry": 0.01, "Vzz_axis": "at 63° to its shortest bond (to Br)", "isotope": "63Cu", "quadrupole_coupling_size_MHz": 66.3, "highest_NQR_line_MHz": 33.1}, "Mn": {"Vzz_1e21_V_per_m2": -2.28, "asymmetry": 0.5, "isotope": "55Mn", "quadrupole_coupling_size_MHz": 18.2, "highest_NQR_line_MHz": 5.23}, "Br1": {"Vzz_1e21_V_per_m2": 23.9, "asymmetry": 0.37, "isotope": "79Br", "quadrupole_coupling_size_MHz": 178, "highest_NQR_line_MHz": 91.1}, "Br2": {"Vzz_1e21_V_per_m2": 24.2, "asymmetry": 0.4, "isotope": "79Br", "quadrupole_coupling_size_MHz": 180, "highest_NQR_line_MHz": 92.6}, "Br3": {"Vzz_1e21_V_per_m2": 30.1, "asymmetry": 0.32, "isotope": "79Br", "quadrupole_coupling_size_MHz": 224, "highest_NQR_line_MHz": 114}}}, "ground_state": {"method": "r²SCAN+U+rVV10", "program": "dft", "energy_above_hull_meV_per_atom": 64, "magnetic_order": "ferrimagnetic"}, "notes_on_the_results": {"notes": ["By Löwdin's projections, Cu's d orbitals hold 9.53 electrons, and dxy + dx²−y² − (dxz + dyz)/2 − dz² is −0.41, with z along the axis of Vzz. These counts move charge from anions to cations, so they compare only between sites with like neighbours, and to about 0.03 electron. A positive imbalance makes Vzz more positive, but uneven p orbitals, which aren't counted, often outweigh it.", "At K, Mn, Br1, Br2 and Br3, a coarser mesh of k-points may change the gradient by up to a quarter, or by 0.04 × 10²¹ V/m² where it is small.", "The remaining notes are on the crystal's structure and ground state.", "The gap depends on the magnetic order: on the k-points of the final runs in r²SCAN+U+rVV10, an order with opposed spins at +7.9 meV per Mn has a gap of about 0.3 eV, where the given order has none.", "The electrons with a U may settle in several states, and this is the lowest that a search found in this cell.", "The crystal comes out as a metal with its U, which suits insulators: a U favours moments, and an order of charges or orbitals that would open a gap can be missed."]}, "run_times": {"this_property": ["r²SCAN+U+rVV10 single point with electric field gradients, 2 runs (16 atoms, spin-polarised): 99 s (192 k-points) and 3.1 min (480 k-points) on 16 vCPUs (Intel Xeon).", "r²SCAN+U+rVV10 single point (16 atoms, 240 k-points, spin-polarised): 2.6 min on 16 vCPUs (Intel Xeon).", "Together these used 2.0 vCPU-hours."]}}